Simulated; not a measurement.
{"material": "amorphous Hf₁O₁.₇₁N₀.₁₉ on monolayer WSe₂", "family": "amorphous insulators on monolayer channels", "design": {"channel": "WSe2", "host": "Hf", "guest": null, "share": 0.3, "nitrogen": 0.1}, "what": "one periodic stack of amorphous Hf₁O₁.₇₁N₀.₁₉ and monolayer WSe₂, with two interfaces", "formula": "Hf41W12H8N8O74Se24", "method": "A stack is periodic, with one perfect trigonal prismatic sheet of 12 formula units between the two faces of a film of the insulator. The film was melted and quenched alone by the learned potential PET-MAD, with every mass set to 25 u, and four hydrogens on each face, which extra anions balance (two H₂O in an oxide). Restraints kept it within 21 Å, the anions apart, and each hydrogen on an anion near its face. That potential, with D3's dispersion, laid the sheet on the film and set the stack's height. Then r²SCAN+rVV10 relaxed its atoms for up to about eight steps at Γ, and r²SCAN at one other k-point lined up the sheet and the film's middle by the potentials at their atoms. The insulator's edges are medians over 6 cells of the glass alone, which PET-MAD quenched and r²SCAN relaxed. They are from PBE0 with 1/ε∞ of exact exchange, in one snapshot of PET-MAD's zero-point and 300 K vibrations. The sheet is cut from the 2H crystal, as r²SCAN+rVV10 relaxes that. Its edges are the free sheet's in HSE06, each moved as spin–orbit coupling moves r²SCAN's. The code is our DFT code, but for the crystal, the spin–orbit shifts and the glass's ε∞, which are VASP's.", "check_against_measurements": {"summary": "This method failed its check, against 20 barriers for holes by photoemission on MoS₂ and WS₂ of one or more layers. A change of insulator was 1.31 eV off (root mean square), where 0.5 was allowed and predicting no change gives 1.28. The values were 1.0 eV off, and the worst, one each of TiO₂ and ZnO, 2.5 eV. Three changes of channel on silica were 0.95 eV off, against 0.57. Six conduction edges by internal photoemission were from 0.4 eV too low to 1.4 eV too high. These figures are from before hydrogen was tethered to the anions in the melt. The channel's gap, which the barrier for electrons subtracts, is unchecked, as are the density, the permittivity and the bonds.", "properties": {}}, "caveats": ["The barriers rest on the dipoles of the film's faces, which the potential and the assumed amount of hydrogen set, and the standard errors leave that out. The potential feels no long-range field, and nothing keeps a film unpolarised. So a stack's barriers are for the film's middle, between faces whose own can differ by 2 eV. An insulator that is grown on a sheet may meet it quite differently, and its screening of the sheet's gap isn't included.", "A stack has a gap if r²SCAN gives it over 0.3 eV at its one k-point. The others are averaged in, and the mean is unsound if they are the majority.", "By our own rule, a cell is partly crystallised if its cations' strongest Bragg peak is over half a perfect crystal's. Glassy ones have 0.15 to 0.4 of it, and some lie between.", "The hybrid's gaps of these glasses can miss those of real films by about 2 eV either way. Silica's is 9.9 eV against a measured 8.9 (Afanas'ev and Stesmans, 2000).", "The quick quench leaves defects in some films, such as molecules of water, or silicon with under four anions."], "this_stack": {"electron_barrier_ev": 1.338, "hole_barrier_ev": 2.196, "r2scan_gap_at_one_k_point_ev": 2.264}, "mean_of_all_stacks": {"electron_barrier_ev": 1.568, "hole_barrier_ev": 1.964, "percent_with_a_gap": 100.0}, "partly_crystallised": false, "strongest_bragg_peak_of_the_cations": 0.347, "closest_pair_across_without_hydrogen": {"atoms": "Se–O", "angstrom": 3.01}, "hydrogens_on_no_anion": 0, "quench_ps": 14.4, "structure_from_learned_potential": {"lattice_angstrom": [[11.424, 0.0, 0.0], [-5.712, 9.894, 0.0], [0.0, 0.0, 23.412]], "sites_fractional": [["W", 0.1549, 0.6417, 0.0696], ["Se", 0.8221, 0.3092, 0.9996], ["Se", 0.8237, 0.3113, 0.1419], ["W", 0.3227, 0.9775, 0.0709], ["Se", 0.9886, 0.6431, 0.9991], ["Se", 0.9884, 0.6426, 0.1399], ["W", 0.1563, 0.1442, 0.0705], ["Se", 0.8228, 0.8109, 0.9995], ["Se", 0.8242, 0.811, 0.1419], ["W", 0.3229, 0.4774, 0.0706], ["Se", 0.9895, 0.1439, 0.9996], ["Se", 0.9903, 0.1446, 0.1418], ["W", 0.4918, 0.8107, 0.0713], ["Se", 0.1565, 0.4767, 0.9988], ["Se", 0.156, 0.4775, 0.1415], ["W", 0.4896, 0.3108, 0.0713], ["Se", 0.1572, 0.9773, 0.9993], ["Se", 0.1551, 0.9771, 0.1411], ["W", 0.657, 0.6443, 0.071], ["Se", 0.3237, 0.3108, 0.9998], ["Se", 0.3223, 0.311, 0.1415], ["W", 0.8232, 0.9776, 0.071], ["Se", 0.4906, 0.6443, 0.9999], ["Se", 0.4897, 0.6431, 0.142], ["W", 0.6566, 0.1439, 0.0715], ["Se", 0.3262, 0.8116, 0.001], ["Se", 0.3199, 0.8072, 0.1398], ["W", 0.8216, 0.4758, 0.0701], ["Se", 0.4901, 0.1441, 0.0003], ["Se", 0.4884, 0.143, 0.1424], ["W", 0.9893, 0.8106, 0.0701], ["Se", 0.6552, 0.4769, 0.9998], ["Se", 0.6568, 0.4774, 0.142], ["W", 0.9895, 0.3107, 0.0705], ["Se", 0.6567, 0.9778, 0.0001], ["Se", 0.657, 0.9775, 0.1426], ["Hf", 0.5674, 0.158, 0.4162], ["Hf", 0.515, 0.7709, 0.7424], ["O", 0.2665, 0.931, 0.34], ["Hf", 0.8304, 0.6765, 0.6651], ["O", 0.6236, 0.278, 0.2731], ["O", 0.1043, 0.7875, 0.2484], ["O", 0.925, 0.2193, 0.4889], ["O", 0.8968, 0.0592, 0.3882], ["Hf", 0.1841, 0.645, 0.6959], ["Hf", 0.2582, 0.5376, 0.5485], ["O", 0.5513, 0.4443, 0.4782], ["Hf", 0.6581, 0.5061, 0.7801], ["O", 0.5349, 0.0338, 0.3494], ["O", 0.3271, 0.5939, 0.7078], ["N", 0.8575, 0.7475, 0.4388], ["Hf", 0.0387, 0.3188, 0.7776], ["O", 0.6481, 0.4569, 0.6976], ["Hf", 0.453, 0.1939, 0.54], ["O", 0.5266, 0.93, 0.6873], ["O", 0.2597, 0.0381, 0.6958], ["Hf", 0.9479, 0.8229, 0.5132], ["Hf", 0.0317, 0.2325, 0.4194], ["Hf", 0.0331, 0.8058, 0.7771], ["Hf", 0.8487, 0.0021, 0.7444], ["O", 0.0959, 0.6643, 0.772], ["O", 0.6281, 0.2447, 0.4979], ["O", 0.0036, 0.1868, 0.7007], ["Hf", 0.2196, 0.0391, 0.4016], ["O", 0.2234, 0.3693, 0.2761], ["O", 0.8257, 0.6839, 0.7545], ["Hf", 0.6994, 0.4513, 0.3156], ["O", 0.1462, 0.3523, 0.5977], ["O", 0.9079, 0.57, 0.3688], ["O", 0.2007, 0.7558, 0.8906], ["O", 0.854, 0.6295, 0.2749], ["O", 0.7212, 0.3809, 0.802], ["O", 0.4248, 0.1939, 0.3639], ["Hf", 0.2316, 0.5072, 0.3273], ["O", 0.9205, 0.8357, 0.6071], ["O", 0.6268, 0.7886, 0.4043], ["Hf", 0.5492, 0.6357, 0.343], ["O", 0.6611, 0.6442, 0.6235], ["O", 0.8948, 0.4796, 0.4755], ["O", 0.0375, 0.775, 0.687], ["O", 0.2384, 0.9504, 0.7974], ["O", 0.5312, 0.356, 0.5994], ["O", 0.1766, 0.2593, 0.7838], ["N", 0.211, 0.2158, 0.4003], ["O", 0.4157, 0.5283, 0.5924], ["Hf", 0.397, 0.9922, 0.7348], ["Hf", 0.5524, 0.8361, 0.4809], ["Hf", 0.0469, 0.5499, 0.418], ["Hf", 0.3482, 0.4671, 0.7845], ["O", 0.7965, 0.2652, 0.691], ["O", 0.1094, 0.5484, 0.6116], ["O", 0.7407, 0.7863, 0.3038], ["O", 0.6409, 0.0411, 0.457], ["O", 0.4198, 0.6971, 0.3099], ["O", 0.5269, 0.0543, 0.7995], ["Hf", 0.9598, 0.5549, 0.5563], ["O", 0.1347, 0.9524, 0.4769], ["O", 0.5487, 0.1887, 0.7082], ["O", 0.4339, 0.5989, 0.4921], ["Hf", 0.3379, 0.3088, 0.3147], ["N", 0.6384, 0.958, 0.5609], ["O", 0.3837, 0.059, 0.4594], ["Hf", 0.2409, 0.8344, 0.4936], ["Hf", 0.7977, 0.934, 0.5903], ["Hf", 0.6805, 0.3209, 0.6446], ["N", 0.3707, 0.484, 0.3758], ["N", 0.0807, 0.7643, 0.5539], ["O", 0.3295, 0.9969, 0.5686], ["Hf", 0.1712, 0.1532, 0.7091], ["Hf", 0.2453, 0.669, 0.8289], ["Hf", 0.4493, 0.1119, 0.2867], ["O", 0.5418, 0.5979, 0.7327], ["O", 0.0102, 0.9757, 0.7526], ["O", 0.4884, 0.442, 0.823], ["N", 0.0674, 0.4013, 0.3791], ["O", 0.853, 0.5298, 0.6337], ["Hf", 0.7491, 0.1598, 0.5288], ["O", 0.279, 0.8323, 0.653], ["O", 0.6896, 0.3503, 0.39], ["Hf", 0.69, 0.2093, 0.7695], ["O", 0.5764, 0.1455, 0.5966], ["O", 0.1798, 0.6601, 0.3359], ["O", 0.765, 0.9036, 0.6746], ["N", 0.4332, 0.6727, 0.8217], ["O", 0.3179, 0.1645, 0.2619], ["O", 0.1288, 0.7573, 0.4223], ["Hf", 0.0556, 0.7554, 0.3298], ["O", 0.6648, 0.5628, 0.3753], ["O", 0.0338, 0.9142, 0.3554], ["O", 0.1382, 0.0953, 0.6206], ["O", 0.3752, 0.78, 0.5448], ["O", 0.7917, 0.5985, 0.532], ["O", 0.1899, 0.3715, 0.4912], ["Hf", 0.4699, 0.9364, 0.6058], ["Hf", 0.488, 0.4766, 0.6597], ["N", 0.1719, 0.4704, 0.8256], ["O", 0.8952, 0.139, 0.5956], ["Hf", 0.7602, 0.5366, 0.4439], ["O", 0.9751, 0.7798, 0.8577], ["O", 0.4056, 0.9199, 0.2568], ["Hf", 0.838, 0.869, 0.3815], ["O", 0.3013, 0.2342, 0.5222], ["O", 0.1468, 0.5943, 0.498], ["Hf", 0.5926, 0.5891, 0.541], ["O", 0.6865, 0.8764, 0.785], ["O", 0.9542, 0.0041, 0.5261], ["O", 0.8445, 0.1658, 0.7912], ["O", 0.5263, 0.4623, 0.2901], ["O", 0.8426, 0.3383, 0.5821], ["O", 0.338, 0.3384, 0.7051], ["O", 0.6973, 0.7843, 0.523], ["O", 0.3425, 0.7943, 0.7581], ["Hf", 0.3799, 0.8363, 0.3472], ["Hf", 0.3548, 0.3885, 0.4518], ["Hf", 0.1492, 0.9087, 0.6239], ["O", 0.3899, 0.815, 0.4325], ["Hf", 0.1095, 0.1882, 0.5519], ["O", 0.0531, 0.4388, 0.7127], ["Hf", 0.9742, 0.3209, 0.6408], ["H", 0.8824, 0.6407, 0.2353], ["H", 0.7836, 0.7482, 0.28], ["H", 0.1997, 0.8379, 0.2401], ["H", 0.4648, 0.906, 0.232], ["H", 0.1154, 0.7544, 0.8939], ["H", 0.2623, 0.9386, 0.8359], ["H", 0.9207, 0.7904, 0.8861], ["H", 0.5071, 0.6969, 0.8512]]}, "structure_after_r2scan": {"lattice_angstrom": [[11.424, 0.0, 0.0], [-5.712, 9.894, 0.0], [0.0, 0.0, 23.412]], "sites_fractional": [["W", 0.1953, 0.6162, 0.0642], ["Se", 0.8622, 0.2835, 0.9938], ["Se", 0.863, 0.2842, 0.1367], ["W", 0.3627, 0.951, 0.0645], ["Se", 0.0274, 0.6157, 0.9938], ["Se", 0.0293, 0.6163, 0.136], ["W", 0.1967, 0.1187, 0.0653], ["Se", 0.8626, 0.7849, 0.9949], ["Se", 0.8637, 0.7845, 0.1366], ["W", 0.363, 0.4516, 0.0648], ["Se", 0.0295, 0.1177, 0.9939], ["Se", 0.0308, 0.1189, 0.1371], ["W", 0.5317, 0.7844, 0.0653], ["Se", 0.1959, 0.4502, 0.993], ["Se", 0.1962, 0.4514, 0.1362], ["W", 0.529, 0.2849, 0.0652], ["Se", 0.1964, 0.9524, 0.9938], ["Se", 0.197, 0.9519, 0.136], ["W", 0.6956, 0.6169, 0.0655], ["Se", 0.3629, 0.2848, 0.9935], ["Se", 0.363, 0.2861, 0.1365], ["W", 0.8633, 0.9524, 0.0658], ["Se", 0.5305, 0.618, 0.9935], ["Se", 0.5293, 0.6171, 0.137], ["W", 0.6959, 0.1173, 0.0655], ["Se", 0.3654, 0.784, 0.9941], ["Se", 0.3626, 0.7826, 0.1351], ["W", 0.8618, 0.45, 0.0651], ["Se", 0.5298, 0.1182, 0.9937], ["Se", 0.5281, 0.1174, 0.1364], ["W", 0.0305, 0.7843, 0.0651], ["Se", 0.6956, 0.4509, 0.9937], ["Se", 0.6959, 0.4506, 0.1369], ["W", 0.0297, 0.2844, 0.0651], ["Se", 0.6971, 0.9516, 0.9939], ["Se", 0.6964, 0.9514, 0.1373], ["Hf", 0.5541, 0.1622, 0.4168], ["Hf", 0.512, 0.7823, 0.7438], ["O", 0.2523, 0.9339, 0.3422], ["Hf", 0.8199, 0.6854, 0.668], ["O", 0.6032, 0.2783, 0.2739], ["O", 0.0873, 0.7806, 0.2499], ["O", 0.9188, 0.2246, 0.4929], ["O", 0.8846, 0.0635, 0.3916], ["Hf", 0.1783, 0.6545, 0.6988], ["Hf", 0.248, 0.5463, 0.5508], ["O", 0.5388, 0.4487, 0.4798], ["Hf", 0.6483, 0.5154, 0.7823], ["O", 0.5196, 0.0364, 0.3504], ["O", 0.3223, 0.6018, 0.7083], ["N", 0.8433, 0.7527, 0.4398], ["Hf", 0.0282, 0.331, 0.78], ["O", 0.6371, 0.4645, 0.6999], ["Hf", 0.4424, 0.2028, 0.541], ["O", 0.518, 0.9371, 0.6869], ["O", 0.2488, 0.0482, 0.6974], ["Hf", 0.9332, 0.8299, 0.5146], ["Hf", 0.0211, 0.2382, 0.4211], ["Hf", 0.0262, 0.8166, 0.7788], ["Hf", 0.841, 0.0135, 0.7467], ["O", 0.0911, 0.6776, 0.7741], ["O", 0.616, 0.2519, 0.4982], ["O", 0.9915, 0.1966, 0.7025], ["Hf", 0.2049, 0.0424, 0.4037], ["O", 0.2068, 0.3711, 0.2781], ["O", 0.8175, 0.6921, 0.7576], ["Hf", 0.6831, 0.4528, 0.3157], ["O", 0.1341, 0.3597, 0.5996], ["O", 0.8974, 0.5757, 0.3723], ["O", 0.2035, 0.7802, 0.892], ["O", 0.84, 0.631, 0.2773], ["O", 0.7075, 0.3873, 0.8045], ["O", 0.4091, 0.1958, 0.3655], ["Hf", 0.2175, 0.5108, 0.3282], ["O", 0.9085, 0.8435, 0.6096], ["O", 0.6142, 0.7927, 0.4049], ["Hf", 0.5365, 0.639, 0.3426], ["O", 0.6516, 0.6514, 0.6247], ["O", 0.8844, 0.4853, 0.4776], ["O", 0.0265, 0.7847, 0.689], ["O", 0.2326, 0.9616, 0.7986], ["O", 0.5213, 0.365, 0.6006], ["O", 0.1662, 0.2734, 0.7843], ["N", 0.1982, 0.2207, 0.4022], ["O", 0.4059, 0.5371, 0.5935], ["Hf", 0.3864, 0.9996, 0.7351], ["Hf", 0.543, 0.8428, 0.4813], ["Hf", 0.038, 0.558, 0.4205], ["Hf", 0.3387, 0.4779, 0.785], ["O", 0.7869, 0.2781, 0.6934], ["O", 0.0996, 0.5578, 0.6136], ["O", 0.728, 0.7914, 0.3037], ["O", 0.6331, 0.0498, 0.4575], ["O", 0.4058, 0.7003, 0.3112], ["O", 0.5176, 0.0578, 0.7992], ["Hf", 0.949, 0.5636, 0.5581], ["O", 0.1207, 0.9598, 0.4793], ["O", 0.5373, 0.195, 0.7089], ["O", 0.4256, 0.6076, 0.4934], ["Hf", 0.3212, 0.31, 0.3162], ["N", 0.6274, 0.9656, 0.5608], ["O", 0.3709, 0.0634, 0.4611], ["Hf", 0.2294, 0.8418, 0.4959], ["Hf", 0.7865, 0.9422, 0.5929], ["Hf", 0.6697, 0.33, 0.6459], ["N", 0.3577, 0.488, 0.3762], ["N", 0.0686, 0.7728, 0.556], ["O", 0.3189, 0.0056, 0.5705], ["Hf", 0.161, 0.1634, 0.7097], ["Hf", 0.2435, 0.6856, 0.8317], ["Hf", 0.4308, 0.1111, 0.2879], ["O", 0.5368, 0.6091, 0.734], ["O", 0.0024, 0.9873, 0.7545], ["O", 0.477, 0.4515, 0.8238], ["N", 0.056, 0.4073, 0.3815], ["O", 0.8417, 0.5392, 0.6354], ["Hf", 0.7381, 0.1677, 0.53], ["O", 0.2684, 0.8428, 0.6555], ["O", 0.6765, 0.3539, 0.3903], ["Hf", 0.6783, 0.2176, 0.7712], ["O", 0.5676, 0.1547, 0.5972], ["O", 0.1663, 0.6643, 0.3405], ["O", 0.7542, 0.9107, 0.6777], ["N", 0.4275, 0.6845, 0.8227], ["O", 0.3007, 0.1653, 0.2639], ["O", 0.118, 0.7666, 0.425], ["Hf", 0.0421, 0.7587, 0.3317], ["O", 0.6521, 0.5666, 0.376], ["O", 0.0201, 0.918, 0.3565], ["O", 0.1258, 0.1053, 0.6223], ["O", 0.3644, 0.7868, 0.5473], ["O", 0.7812, 0.6052, 0.5327], ["O", 0.1802, 0.3814, 0.4931], ["Hf", 0.4602, 0.9451, 0.6066], ["Hf", 0.4781, 0.4871, 0.6613], ["N", 0.1653, 0.4865, 0.8253], ["O", 0.8796, 0.1461, 0.5987], ["Hf", 0.7499, 0.5419, 0.4442], ["O", 0.9739, 0.7924, 0.8594], ["O", 0.382, 0.9175, 0.2576], ["Hf", 0.8248, 0.8738, 0.3817], ["O", 0.2888, 0.241, 0.5233], ["O", 0.1373, 0.604, 0.5002], ["Hf", 0.584, 0.5964, 0.5422], ["O", 0.6796, 0.8889, 0.7878], ["O", 0.9424, 0.0114, 0.5293], ["O", 0.8336, 0.177, 0.7931], ["O", 0.5114, 0.4648, 0.2913], ["O", 0.8319, 0.3472, 0.5837], ["O", 0.3292, 0.3469, 0.7064], ["O", 0.6894, 0.7924, 0.5254], ["O", 0.3353, 0.8008, 0.7581], ["Hf", 0.3663, 0.8395, 0.3486], ["Hf", 0.3447, 0.3984, 0.4534], ["Hf", 0.1371, 0.9174, 0.6255], ["O", 0.3797, 0.821, 0.4344], ["Hf", 0.0974, 0.1978, 0.5524], ["O", 0.0455, 0.4491, 0.7141], ["Hf", 0.9628, 0.3297, 0.6427], ["H", 0.8738, 0.6469, 0.2385], ["H", 0.7715, 0.7543, 0.2798], ["H", 0.1822, 0.8319, 0.2399], ["H", 0.4273, 0.8919, 0.2297], ["H", 0.1172, 0.7775, 0.8945], ["H", 0.2569, 0.9505, 0.8372], ["H", 0.9154, 0.7898, 0.8896], ["H", 0.4988, 0.7032, 0.8527]]}, "definitions": "The barrier for holes is the channel's valence edge less the insulator's, and that for electrons is the insulator's conduction edge less the channel's. By our own rule, the glass's valence edge passes over one filled level for every 20 anions, which in oxides usually puts it 0.2 to 0.7 eV under the highest, and with nitrogen can put it further. Its conduction edge passes over up to as many empty levels that are spread over fewer than ten atoms.", "run_times": ["r²SCAN and HSE06 on the channel in our DFT code, 2 runs (3 to 12 atoms): 24 to 45 s each on 16 vCPUs (AMD EPYC, Intel Xeon).", "melt, quench and vibrations of the glass with PET-MAD, 6 runs (99 atoms): 1,754 to 2,446 s each on 4 vCPUs (AMD EPYC).", "r²SCAN relaxation of the glass in our DFT code, 6 runs (99 atoms): 129 to 827 s each on 16 vCPUs (AMD EPYC, Intel Xeon).", "levels of the glass in our DFT code, once with HSE06 and twice with dielectric-dependent PBE0, 6 runs (99 atoms): 423 to 873 s each on 16 vCPUs (AMD EPYC, Intel Xeon).", "melt and quench of the film with PET-MAD, 16 runs (131 atoms): 1,026 to 1,591 s each on 4 vCPUs (AMD EPYC, Intel Xeon).", "relaxation of the sheet on the film with PET-MAD and D3, 16 runs (167 atoms): 331 to 886 s each on 4 vCPUs (AMD EPYC).", "r²SCAN+rVV10 relaxation of the stack in our DFT code, 16 runs (167 atoms): 111 to 296 s each on 16 vCPUs (AMD EPYC, Intel Xeon)."]}